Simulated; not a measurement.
{"formula": "Tm3AuO6", "space_group": "P-1", "property": "band gap", "method": {"name": "HSE06, without phonons or spin–orbit coupling, but for the values that name the coupling", "program": "our DFT code", "known_error": "In our one test on a compound with trivalent Cu, Ag or Au, the mixed-valent AgO, HSE06's gap was a few tenths of an eV narrower than the measured one, though it often overstates other metals' gaps between d levels."}, "notes": ["If this gap lies between the filled and the empty d levels of Au, excitations within that shell can absorb light far below it.", "Real 4f levels can lie within the gap, and absorb light below it.", "Coordinates of k are in the reciprocal axes of the conventional cell.", "The remaining notes are on the crystal's structure and ground state.", "Tm is calculated as trivalent, with its 4f electrons held in the core, so their moment and levels are left out. Its PAW file is pslibrary's, regenerated with an added f projector that was set by agreement with VASP.", "Tm's empty 4f level may really lie below the conduction band, and narrow the gap.", "The ground state's values with spin–orbit coupling are our DFT code's without it, plus the changes that VASP finds in r²SCAN, since our DFT code can't add it with our PAW files that hold 4f electrons in the core."], "values": {"band_gap_eV": 3.58, "gap_type": "indirect", "valence_top_at": "zone-boundary point k = (0.5, 0.5, 0.5)", "conduction_bottom_at": "zone-boundary point k = (0, 0.5, 0)", "least_direct_gap_eV": 3.7, "least_direct_gap_at": "zone-boundary point k = (0, 0.5, 0.5)", "band_gap_with_spin_orbit_eV": 3.56, "least_direct_gap_with_spin_orbit_eV": 3.7}, "structure": {"cell": {"a": 3.491, "b": 5.457, "c": 6.934, "alpha": 89.6, "beta": 77.24, "gamma": 88.76}, "sites": [["Tm", "1a", 0, 0, 0], ["Tm", "2i", 0.3876, 0.5316, 0.263], ["Au", "1b", 0, 0, 0.5], ["O", "2i", 0.1286, 0.2008, 0.7154], ["O", "2i", 0.1679, 0.68, 0.6049], ["O", "2i", 0.4763, 0.2561, 0.0314]], "relaxed_in": "r²SCAN", "starting_structure": "a guess, made by putting other elements into another crystal's structure, and relaxing or resizing it with learned potentials"}, "ground_state": {"method": "r²SCAN", "program": "our DFT code", "energy_above_hull_meV_per_atom": 0, "band_gap_eV": 2.31, "band_gap_with_spin_orbit_eV": 2.29, "magnetic_order_without_4f_moments": "none"}, "notes_on_the_results": {"notes": ["The gap with spin–orbit coupling is HSE06's, less the 0.02 eV that the coupling takes from the gap in VASP's r²SCAN on this structure. That is only an estimate. The least direct gap with it is estimated in the same way. The coupling can't be added in our DFT code, since our PAW files with 4f electrons in the core are only scalar-relativistic.", "In hindsight, the test on AgO probably shows no error of HSE06's."]}, "run_times": {"this_property": ["Our DFT code, HSE06 single point with band energies (10 atoms, 84 k-points, bands at 9 k-points): 4.0 min on 16 vCPUs (Intel Xeon)."]}}